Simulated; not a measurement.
{"formula": "Nb7Ru6B8", "space_group": "P6/m", "property": "shifts of the vibrations at Γ with pressure", "method": {"name": "harmonic modes at Γ, from force constants by perturbation theory in r²SCAN, in cells with 2% less and more volume, with the shape and atoms relaxed", "program": "The DFT code, with our own scripts for the modes and their slopes", "known_error": "In our only test on a metal, Sb, the slope was nearly twice the measured one, while in 14 insulators without moments, half of 62 measured slopes, all under 10 cm⁻¹ per GPa, were met within 0.4."}, "notes": ["A Grüneisen parameter is −d ln ν/d ln V, and a slope is that times the frequency over the bulk modulus, both at zero pressure and 0 K.", "In our tests, two codes' Grüneisen parameters differed by up to 0.15 for lines above 170 cm⁻¹, and mostly by up to 0.4 for those from 90 to 150, and none under 90 was compared. For a line near 90 cm⁻¹ that pressure softens fast, they were −5.9 and −4.4.", "In our tests on 20 non-magnetic metals in r²SCAN, 1.5 times the k-points along each axis changed the highest line's Grüneisen parameter by 3% or less in 18, and by 10 and 14% in the other two.", "The k-points can move a metal's low modes far: in our tests a denser mesh raised one by half in one metal, and made a large imaginary one real in another."], "caution": "Some of these results are doubtful; see the notes after them.", "values": {"highest_mode_slope_cm-1_per_GPa": 4.1, "highest_mode_gruneisen_parameter": 1.78, "least_gruneisen_parameter_of_modes_from_50_cm-1": 1.31, "modes": [{"frequency_cm-1": 143, "symmetry": "Bg", "allowed_in": "neither Raman nor infrared", "gruneisen_parameter": 1.7, "slope_cm-1_per_GPa": 0.8, "kinetic_energy_and_motion": "Ru 94%"}, {"frequency_cm-1": 144, "symmetry": "Bu", "allowed_in": "neither Raman nor infrared", "gruneisen_parameter": 1.6, "slope_cm-1_per_GPa": 0.8, "kinetic_energy_and_motion": "Ru 87%"}, {"frequency_cm-1": 147, "symmetry": "E1u", "allowed_in": "infrared", "gruneisen_parameter": 1.9, "slope_cm-1_per_GPa": 0.9, "kinetic_energy_and_motion": "Nb 62%, Ru 31%"}, {"frequency_cm-1": 149, "symmetry": "E1g", "allowed_in": "Raman", "gruneisen_parameter": 1.9, "slope_cm-1_per_GPa": 1.0, "kinetic_energy_and_motion": "Ru 67%, Nb 32%"}, {"frequency_cm-1": 152, "symmetry": "E2u", "allowed_in": "neither Raman nor infrared", "gruneisen_parameter": 1.9, "slope_cm-1_per_GPa": 1.0, "kinetic_energy_and_motion": "Ru 90%"}, {"frequency_cm-1": 153, "symmetry": "Ag", "allowed_in": "Raman", "gruneisen_parameter": 1.9, "slope_cm-1_per_GPa": 1.0, "kinetic_energy_and_motion": "Nb 64%, Ru 33%"}, {"frequency_cm-1": 157, "symmetry": "E2g", "allowed_in": "Raman", "gruneisen_parameter": 1.6, "slope_cm-1_per_GPa": 0.9, "kinetic_energy_and_motion": "Ru 65%, Nb 32%"}, {"frequency_cm-1": 160, "symmetry": "Au", "allowed_in": "infrared", "gruneisen_parameter": 2.2, "slope_cm-1_per_GPa": 1.2, "kinetic_energy_and_motion": "Ru 51%, Nb 43%"}, {"frequency_cm-1": 188, "symmetry": "Bu", "allowed_in": "neither Raman nor infrared", "gruneisen_parameter": 1.83, "slope_cm-1_per_GPa": 1.2, "kinetic_energy_and_motion": "Nb 79%, Ru 19%"}, {"frequency_cm-1": 188, "symmetry": "E1g", "allowed_in": "Raman", "gruneisen_parameter": 1.98, "slope_cm-1_per_GPa": 1.3, "kinetic_energy_and_motion": "Nb 64%, Ru 33%"}, {"frequency_cm-1": 190, "symmetry": "E2g", "allowed_in": "Raman", "gruneisen_parameter": 1.49, "slope_cm-1_per_GPa": 1.0, "kinetic_energy_and_motion": "Nb 70%, Ru 26%"}, {"frequency_cm-1": 207, "symmetry": "Bg", "allowed_in": "neither Raman nor infrared", "gruneisen_parameter": 1.88, "slope_cm-1_per_GPa": 1.3, "kinetic_energy_and_motion": "Nb 97%"}, {"frequency_cm-1": 211, "symmetry": "E2u", "allowed_in": "neither Raman nor infrared", "gruneisen_parameter": 1.81, "slope_cm-1_per_GPa": 1.3, "kinetic_energy_and_motion": "Nb 89%"}, {"frequency_cm-1": 212, "symmetry": "Ag", "allowed_in": "Raman", "gruneisen_parameter": 2.27, "slope_cm-1_per_GPa": 1.6, "kinetic_energy_and_motion": "Ru 68%, Nb 31%"}, {"frequency_cm-1": 223, "symmetry": "E1u", "allowed_in": "infrared", "gruneisen_parameter": 1.63, "slope_cm-1_per_GPa": 1.2, "kinetic_energy_and_motion": "Ru 89%"}, {"frequency_cm-1": 223, "symmetry": "E2g", "allowed_in": "Raman", "gruneisen_parameter": 2.27, "slope_cm-1_per_GPa": 1.8, "kinetic_energy_and_motion": "Nb 54%, Ru 45%"}, {"frequency_cm-1": 229, "symmetry": "E1u", "allowed_in": "infrared", "gruneisen_parameter": 2.02, "slope_cm-1_per_GPa": 1.6, "kinetic_energy_and_motion": "Nb 69%, Ru 30%"}, {"frequency_cm-1": 240, "symmetry": "Bu", "allowed_in": "neither Raman nor infrared", "gruneisen_parameter": 1.68, "slope_cm-1_per_GPa": 1.4, "kinetic_energy_and_motion": "Nb 64%, Ru 35%"}, {"frequency_cm-1": 247, "symmetry": "Ag", "allowed_in": "Raman", "gruneisen_parameter": 1.78, "slope_cm-1_per_GPa": 1.5, "kinetic_energy_and_motion": "Nb 88%"}, {"frequency_cm-1": 253, "symmetry": "Au", "allowed_in": "infrared", "gruneisen_parameter": 1.63, "slope_cm-1_per_GPa": 1.4, "kinetic_energy_and_motion": "Nb 97%"}, {"frequency_cm-1": 257, "symmetry": "E1u", "allowed_in": "infrared", "gruneisen_parameter": 1.63, "slope_cm-1_per_GPa": 1.4, "kinetic_energy_and_motion": "Nb 97%"}, {"frequency_cm-1": 262, "symmetry": "E2g", "allowed_in": "Raman", "gruneisen_parameter": 2.09, "slope_cm-1_per_GPa": 1.9, "kinetic_energy_and_motion": "Ru 60%, Nb 37%"}, {"frequency_cm-1": 272, "symmetry": "Ag", "allowed_in": "Raman", "gruneisen_parameter": 2.28, "slope_cm-1_per_GPa": 2.1, "kinetic_energy_and_motion": "Ru 89%"}, {"frequency_cm-1": 285, "symmetry": "Bu", "allowed_in": "neither Raman nor infrared", "gruneisen_parameter": 1.67, "slope_cm-1_per_GPa": 1.6, "kinetic_energy_and_motion": "Ru 59%, Nb 39%"}, {"frequency_cm-1": 466, "symmetry": "E1u", "allowed_in": "infrared", "gruneisen_parameter": 1.85, "slope_cm-1_per_GPa": 3.0, "kinetic_energy_and_motion": "B 89%; shifts B₆ groups"}, {"frequency_cm-1": 480, "symmetry": "E1u", "allowed_in": "infrared", "gruneisen_parameter": 1.89, "slope_cm-1_per_GPa": 3.1, "kinetic_energy_and_motion": "B 97%; stretches Ru–B and Nb–B"}, {"frequency_cm-1": 495, "symmetry": "E2g", "allowed_in": "Raman", "gruneisen_parameter": 1.84, "slope_cm-1_per_GPa": 3.1, "kinetic_energy_and_motion": "B 95%; stretches Nb–B and Ru–B"}, {"frequency_cm-1": 504, "symmetry": "E2g", "allowed_in": "Raman", "gruneisen_parameter": 1.58, "slope_cm-1_per_GPa": 2.7, "kinetic_energy_and_motion": "B 97%; bends B₆ groups"}, {"frequency_cm-1": 517, "symmetry": "Ag", "allowed_in": "Raman", "gruneisen_parameter": 1.33, "slope_cm-1_per_GPa": 2.4, "kinetic_energy_and_motion": "B 95%; turns B₆ groups"}, {"frequency_cm-1": 517, "symmetry": "Au", "allowed_in": "infrared", "gruneisen_parameter": 2.0, "slope_cm-1_per_GPa": 3.6, "kinetic_energy_and_motion": "B 97%; stretches Ru–B"}, {"frequency_cm-1": 521, "symmetry": "Bg", "allowed_in": "neither Raman nor infrared", "gruneisen_parameter": 2.0, "slope_cm-1_per_GPa": 3.6, "kinetic_energy_and_motion": "B 97%; stretches Ru–B"}, {"frequency_cm-1": 528, "symmetry": "Bu", "allowed_in": "neither Raman nor infrared", "gruneisen_parameter": 1.34, "slope_cm-1_per_GPa": 2.4, "kinetic_energy_and_motion": "B 98%; bends B₆ groups"}, {"frequency_cm-1": 566, "symmetry": "E1g", "allowed_in": "Raman", "gruneisen_parameter": 1.42, "slope_cm-1_per_GPa": 2.8, "kinetic_energy_and_motion": "B 97%; turns B₆ groups"}, {"frequency_cm-1": 570, "symmetry": "Bg", "allowed_in": "neither Raman nor infrared", "gruneisen_parameter": 1.33, "slope_cm-1_per_GPa": 2.6, "kinetic_energy_and_motion": "B 100%; bends B₆ groups"}, {"frequency_cm-1": 573, "symmetry": "E2u", "allowed_in": "neither Raman nor infrared", "gruneisen_parameter": 1.31, "slope_cm-1_per_GPa": 2.6, "kinetic_energy_and_motion": "B 99%; bends B₆ groups"}, {"frequency_cm-1": 578, "symmetry": "Au", "allowed_in": "infrared", "gruneisen_parameter": 1.47, "slope_cm-1_per_GPa": 2.9, "kinetic_energy_and_motion": "B 89%; shifts B₆ groups"}, {"frequency_cm-1": 581, "symmetry": "Ag", "allowed_in": "Raman", "gruneisen_parameter": 1.7, "slope_cm-1_per_GPa": 3.4, "kinetic_energy_and_motion": "B 99%; stretches B–B symmetrically"}, {"frequency_cm-1": 607, "symmetry": "E1u", "allowed_in": "infrared", "gruneisen_parameter": 1.53, "slope_cm-1_per_GPa": 3.2, "kinetic_energy_and_motion": "B 98%; stretches B–B"}, {"frequency_cm-1": 639, "symmetry": "E2g", "allowed_in": "Raman", "gruneisen_parameter": 1.8, "slope_cm-1_per_GPa": 4.0, "kinetic_energy_and_motion": "B 98%; stretches B–B"}, {"frequency_cm-1": 668, "symmetry": "Bu", "allowed_in": "neither Raman nor infrared", "gruneisen_parameter": 1.78, "slope_cm-1_per_GPa": 4.1, "kinetic_energy_and_motion": "B 98%; stretches B–B antisymmetrically"}], "bulk_modulus_GPa": 290, "percent_change_of_axes_for_1_percent_of_volume": {"a": 0.33, "c": 0.35}}, "structure": {"cell": {"a": 9.548, "c": 3.111}, "sites": [["Nb", "1a", 0, 0, 0], ["Nb", "6j", 0.0863, 0.3629, 0], ["Ru", "6k", 0.1543, 0.6404, 0.5], ["B", "2c", "1/3", "2/3", 0], ["B", "6k", 0.0653, 0.8467, 0.5]], "relaxed_in": "r²SCAN", "starting_structure": "a calculated one from the Materials Project"}, "ground_state": {"method": "r²SCAN", "program": "dft", "energy_above_hull_meV_per_atom": 0, "magnetic_order": "none"}, "notes_on_the_results": {"notes": ["If it's really a metal, free electrons largely hide the infrared lines.", "A separate calculation of its harmonic spectrum, by frozen waves, found no imaginary mode at its own wavevectors."]}, "run_times": {"this_property": ["r²SCAN relaxation in a fixed cell, 3 runs (21 atoms, 432 k-points, 4 steps): 49 s to 2.4 min each on 4 vCPUs, summing to 5.3 min.", "r²SCAN relaxation in a fixed cell, 4 runs (21 atoms, 432 k-points): from 16 s to 37 s (both of those: 4 steps) on 16 vCPUs (Intel Xeon), summing to 88 s.", "r²SCAN DFPT Γ-point phonons with their ground state, 3 runs (21 atoms, 432 k-points): 54 to 73 min each on 16 vCPUs (Intel Xeon), summing to 3.3 h.", "Together these used 53 vCPU-hours."]}}